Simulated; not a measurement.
{"formula": "MgTaBiO6", "space_group": "P4_2/mnm", "property": "random alloy", "of": {"alloy": "Mg(Ta1-xBix)2O6", "x": 0.5}, "method": {"name": "r²SCAN on a special quasirandom cell of 126 atoms, at 0 K and without the entropy of mixing; the gap is HSE06's without spin–orbit coupling, self-consistent on one k-point, plus what a dense mesh adds in the end members, and with degenerate band edges averaged", "program": "The DFT code, and icet 4.0 for the arrangement", "known_error": "In our tests on 25 oxides of early transition metals to which it gave 2 to 4 eV, HSE06 missed the measured gap, mostly an edge of absorption, by 0.4 eV on average, and was usually too wide; in 15 alloys, mostly of tetrahedral semiconductors, its bowing was 0.2 eV off on average."}, "notes": ["A point with no name holds a band edge of an end member, and in the alloy may lie on a valley's slope.", "The distances are means over each shared site's 6 nearest atoms.", "Coordinates of k are in the reciprocal axes of the conventional cell."], "values": {"band_gap_eV": 2.34, "band_gap_with_spin_orbit_eV": 2.38, "gap_type": "direct", "valence_top_at": "Γ", "conduction_bottom_at": "Γ", "gaps_to_the_conduction_edge_at_other_points_eV": {"near k = (0.2, 0, 0)": 2.7}, "bowing_at_this_x_eV": 1.69, "end_members_gaps_in_this_structure_eV": {"MgTa2O6": 4.44, "Bi2MgO6": 1.04}, "mixing_energy_meV_per_atom": 16.7, "interaction_parameter_eV_per_shared_site": 0.3, "formation_energy_eV_per_atom": -2.244, "density_g_per_cm3": 7.8, "volume_Å3_per_atom": 12.07, "volume_above_vegards_law_percent": 0.2, "mean_nearest_neighbour_distances_Å": {"Ta–O": 1.99, "Bi–O": 2.1}}, "structure": {"cell": {"a": 4.79, "c": 9.465}, "sites": [["Mg", "2a", 0, 0, 0], [{"Ta": 0.5, "Bi": 0.5}, "4e", 0, 0, 0.3316], ["O", "4f", 0.3078, 0.3078, 0], ["O", "8j", 0.3024, 0.3024, 0.3288]], "relaxed_in": "r²SCAN", "starting_structure": "one between the relaxed MgTa2O6 and Bi2MgO6, both begun in the structure of MgTa2O6, which is a measured one from the Crystallography Open Database"}, "ground_state": {"method": "r²SCAN", "program": "dft", "energy_above_hull_meV_per_atom": 41}, "notes_on_the_results": {"notes": ["The gap with spin–orbit coupling is HSE06's, plus the 0.04 eV that the coupling adds to r²SCAN's gap in this cell.", "Among measured and predicted phases the hull is of Mg4Ta2O9 (P-3c1), BiTaO4 (Pnna), BiO2 (C2/c) and solid O2 (C2/m), and lies 24 meV per atom below the end members in this structure, from which the mixing energy is taken.", "The structure is the supercell's average, in MgTa2O6's symmetry, and the atoms lie up to 0.13 Å from its sites. A learned potential took the relaxation's first steps, and DFT finished it.", "The formation energy is relative to hcp Mg, rhombohedral Bi, bcc Ta and O₂ molecules."]}, "run_times": {"this_property": ["r²SCAN single point, 3 runs (18 atoms): from 4 s (36 k-points) to 16 s (192 k-points) on 4 vCPUs, summing to 28 s.", "r²SCAN relaxation (18 atoms, 75 k-points, 6 steps): 8 s on 4 vCPUs (Intel Xeon 6975P-C).", "r²SCAN single point with band energies, 3 runs (18 atoms, 75 k-points): from 7 s (bands at 10 k-points) to 11 s (bands at 59 k-points) on 4 vCPUs (Intel Xeon 6975P-C), summing to 25 s.", "r²SCAN+SOC single point with band energies (18 atoms, 36 k-points, bands at 12 k-points): 14 s on 4 vCPUs (AMD EPYC 9R45).", "The learned potential PET-MAD, first guess at the structure, which DFT may not use (18 atoms): 18 s on 4 vCPUs (Intel Xeon).", "r²SCAN single point, 7 runs (18 atoms): from 9 s (75 k-points, light settings) to 17 s (75 k-points, spin-polarised) on 4 vCPUs (Intel Xeon), summing to 99 s.", "r²SCAN relaxation, 2 runs: 11 s (18 atoms, 192 k-points, 5 steps) and 1.9 min (126 atoms, 2×2×2 k-mesh, 7 steps) on 16 vCPUs (Intel Xeon).", "r²SCAN relaxation, 2 runs (18 atoms): 14 s (64 k-points, 2 steps) and 16 s (36 k-points, 7 steps) on 4 vCPUs (Intel Xeon).", "r²SCAN single point with band energies, 2 runs: 14 s (18 atoms, 100 k-points, bands at 78 k-points) and 32 s (126 atoms, 1 k-point, bands at 3 k-points) on 16 vCPUs (Intel Xeon).", "r²SCAN single point with band energies, 3 runs (18 atoms): from 6 s (7 k-points, bands at 2 k-points) to 12 s (100 k-points, bands at 3 k-points) on 4 vCPUs (Intel Xeon), summing to 25 s.", "The learned potential PET-MAD, relaxations of the shaken end members, with the choice of their supercell (126 atoms): 99 s on 4 vCPUs (AMD EPYC).", "HSE06 single point with band energies, 4 runs (18 atoms, bands at 2 k-points): from 14 s (32 k-points) to 32 s (64 k-points) on 16 vCPUs (Intel Xeon), summing to 99 s.", "icet and the learned potential PET-MAD, search for a special quasirandom structure, and its relaxation to start DFT from (126 atoms): 69 s on 4 vCPUs (Intel Xeon).", "r²SCAN+SOC single point with band energies, 2 runs (18 atoms, 7 k-points, bands at 2 k-points): 16 to 20 s each on 4 vCPUs (Intel Xeon).", "r²SCAN+SOC single point with band energies (126 atoms, 1 k-point, bands at 1 k-point): 83 s on 16 vCPUs (Intel Xeon).", "HSE06 single point with unfolded bands (126 atoms, 1 k-point, bands at 2 k-points): 32 min on 16 vCPUs (Intel Xeon).", "Together these used 11 vCPU-hours.", "Of these, the runs added for a random alloy's supercell (methods run: r²SCAN, a learned potential, HSE06, r²SCAN+SOC) used 11 vCPU-hours.", "A calculation may also rest on runs that weren't added for it.", "Its runs, timed or not, include those on its pure end members."]}}